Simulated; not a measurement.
{"series": "Loss of Cl from TiClₙ(OMe)₄₋ₙ as a radical, in the gas", "what_changes": "the number of Cl ligands, n", "about": "These values are gathered from the members' own records, and the series may have further members that aren't given here. A pair of members is compared in the methods that have both. The methods disagree on it if two put it in opposite orders, each by more than any stated margin, and it's otherwise too close to tell if one is within that margin. Signs are counted likewise. A percentage is null where the mean size is within the margin. Agreement between methods doesn't show that they're right.", "quantities": [{"quantity": "the reaction's enthalpy at 298 K, in kJ/mol", "methods_and_checks": ["Single points, in Gaussian bases, on PBE0-D3(BJ) structures, with shared vibrational and spin–orbit terms. CCSD(T) is in a triple-zeta basis, with MP2's correction to quadruple zeta. A member may never have been made. The check that follows covers only the members that are marked as within it. On 30 measured transition metals' bond enthalpies (nearly all to F, Cl or methyl, and none of them to Zr or Hf), ωB97M-V is off by a mean of 18 kJ/mol (4.8%), and passes the marks that were set beforehand."], "members": [{"member": "TiCl(OMe)3", "note": "It's within the check.", "ωB97M-V": 406.3, "PBE0-D3(BJ)": 415.8, "r²SCAN-D4": 444.8, "ωB97M(2)": 421.1, "CCSD(T)": 416.9}, {"member": "TiCl3(OMe)", "note": "It's within the check.", "ωB97M-V": 368.6, "PBE0-D3(BJ)": 383.9, "r²SCAN-D4": 417.0, "ωB97M(2)": 390.9, "CCSD(T)": 387.9}, {"member": "TiCl4", "note": "It's within the check. ωB97M-V is 6% from this reaction's measured enthalpy, which is 376 kJ/mol by the data of Hildenbrand, J. Phys. Chem. A 113, 1472 (2009), abstract; McBride, Zehe and Gordon, NASA/TP-2002-211556, Table B1. Either may be at fault.", "ωB97M-V": 351.7, "PBE0-D3(BJ)": 369.1, "r²SCAN-D4": 404.5, "ωB97M(2)": 377.9, "CCSD(T)": 374.2}], "agreement": {"margin": 4.0, "all methods": {"on_each_member's_sign": {"agree": 3, "disagree": 0}, "on_each_pair's_order": {"agree": 3, "disagree": 0}}, "PBE0-D3(BJ) against ωB97M-V": {"on_each_member's_sign": {"agree": 3, "disagree": 0}, "on_each_pair's_order": {"agree": 3, "disagree": 0}, "mean_difference": 14.1, "mean_absolute_difference_as_percent_of_the_mean_size": 3.7, "mean_absolute_difference_in_changes_between_members_as_percent_of_their_mean_size": 14.5}, "r²SCAN-D4 against ωB97M-V": {"on_each_member's_sign": {"agree": 3, "disagree": 0}, "on_each_pair's_order": {"agree": 3, "disagree": 0}, "mean_difference": 46.6, "mean_absolute_difference_as_percent_of_the_mean_size": 12.4, "mean_absolute_difference_in_changes_between_members_as_percent_of_their_mean_size": 26.2}, "ωB97M(2) against ωB97M-V": {"on_each_member's_sign": {"agree": 3, "disagree": 0}, "on_each_pair's_order": {"agree": 3, "disagree": 0}, "mean_difference": 21.1, "mean_absolute_difference_as_percent_of_the_mean_size": 5.6, "mean_absolute_difference_in_changes_between_members_as_percent_of_their_mean_size": 20.9}, "CCSD(T) against ωB97M-V": {"on_each_member's_sign": {"agree": 3, "disagree": 0}, "on_each_pair's_order": {"agree": 3, "disagree": 0}, "mean_difference": 17.5, "mean_absolute_difference_as_percent_of_the_mean_size": 4.7, "mean_absolute_difference_in_changes_between_members_as_percent_of_their_mean_size": 21.8}}}, {"quantity": "the length of the bond that breaks, in Å", "methods_and_checks": ["Relaxed in PBE0-D3(BJ), in the DFT code. On 33 measured gas-phase bond lengths, PBE0-D3(BJ) is off by a mean of 0.009 Å (0.5%), and passes the marks that were set beforehand."], "members": [{"member": "TiCl(OMe)3", "PBE0-D3(BJ)": 2.241}, {"member": "TiCl3(OMe)", "PBE0-D3(BJ)": 2.189}, {"member": "TiCl4", "PBE0-D3(BJ)": 2.163}]}]}